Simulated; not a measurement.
{"formula": "Nb3Ru2", "space_group": "P4/mmm", "property": "magnetic moments under pressure", "method": {"name": "r²SCAN, from cells of slightly less and more volume with the shape and atoms relaxed, at 0 K", "program": "dft", "known_error": "In our tests of r²SCAN on three strongly magnetic metals, the net moment's fall with pressure was within 12% of the measured one in two of them, but three times too small in YFe₂, and in 29 crystals whose d ln m/d ln V was 1 or more, another meta-GGA found no magnetic order in half, and typically differed by a factor of two in the rest."}, "caution": "The crystal's structure or ground state is in some doubt; see the notes after the results.", "values": {"log_moment_slope_with_log_volume": 5.85, "hydrostatic_bulk_modulus_GPa": 228}, "structure": {"cell": {"a": 3.21, "c": 15.743}, "sites": [["Nb", "1a", 0, 0, 0], ["Nb", "1d", 0.5, 0.5, 0.5], ["Nb", "2g", 0, 0, 0.1959], ["Nb", "2g", 0, 0, 0.3968], ["Ru", "2h", 0.5, 0.5, 0.0976], ["Ru", "2h", 0.5, 0.5, 0.292]], "relaxed_in": "r²SCAN", "starting_structure": "a guess, made by putting other elements into another crystal's structure, and relaxing or resizing it with learned potentials"}, "ground_state": {"method": "r²SCAN", "program": "dft", "energy_above_hull_meV_per_atom": 74, "magnetic_order": "antiferromagnetic", "kind_of_order_is_decided_in_this_method": false}, "notes_on_the_results": {"notes": ["With 2% less and more volume (steps of 0.02 in ln V), and the shape and atoms relaxed, in the same magnetic order, the pressure changes by +4.75 and −4.37 GPa, which is a bulk modulus of 228 GPa. Each 1% of volume changes a by 0.33% and c by 0.34%.", "The integral of the spin density's size, which is 0.11 μB per atom, changes by −10.95% when squeezed and by +12.44% when stretched, so d ln m/d ln V is 5.85.", "The remaining notes are on the crystal's structure and ground state.", "Another structure of this formula, one built by analogy with a form of Nb₃Os₂, in space group Cmm2, lies 34 meV per atom below the crystal.", "The magnetic order is undecided, since the lowest states are too close to rank with confidence. DFT often gives a metal weak moments that the real one lacks, so this one's may not be real.", "The ground state leaves out spin–orbit coupling, which is strong on Ru, and can change or remove the moments, and with them the order and any gap."]}, "run_times": {"this_property": ["r²SCAN relaxation in a fixed cell, 5 runs (20 atoms, 256 k-points, spin-polarised): from 81 s to 2.2 min (both of those: 3 steps) on 16 vCPUs (Intel Xeon), summing to 8.4 min."]}}